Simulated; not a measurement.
{"formula": "FeCoPt2", "space_group": "Pmm2", "property": "relaxed structure and formation energy", "method": {"name": "r²SCAN", "program": "our DFT code", "known_error": "On magnetic metals in our tests, it missed measured formation enthalpies by 0.08 eV per atom and volumes by 2% on average. Its competing phases and elements may have used any of our builds. Put on one zero, their energies agreed within 0.13 meV per atom in nine of ten, but about one magnetic run in fifty ended in another state."}, "notes": ["A learned potential took the relaxation's first steps, and DFT finished it. No distortion of lower symmetry was looked for, except any that an order of spins or orbitals brings, so the crystal may be unstable against one.", "The values with spin–orbit coupling rest on a further run, with no atom moved and the spins started along c. All the others leave it out. In our tests on six compounds, our DFT code and VASP differed by 0.01 eV per atom on average in the coupling's effect on the formation energy.", "The hull is built from a list of measured and predicted phases of these elements, in the same method. Most of those were relaxed by a learned potential and then loosely by DFT, which in a few left the potential's cell as it was.", "In our tests the cohesive energies of 22 transition metals missed by 0.4 eV per atom on average, and a compound carries its elements' errors in proportion.", "The states at the Fermi level are averaged over about 0.1 eV.", "A label such as Pt1 counts that element's sites, in the structure's order.", "The formation energy is relative to ferromagnetic bcc Fe, ferromagnetic fcc Co (lower in r²SCAN than its usual form) and fcc Pt.", "r²SCAN puts the magnetic metals Cr, Fe and Co too low in energy beside many of their compounds, so one that has been made can seem unstable, most of all where that element is among its competing phases. In our tests, the formation energies of CoSb, Co₂P, Zr₂Co, HfCo₂, FeGe, FeSi and Cr₃Si lay about 0.1 to 0.2 eV per atom above measured ones, but those of Pt's alloys with Cr or Fe (CrPt₃, FePt, FePt₃ and Fe₃Pt) lay about as far below.", "r²SCAN can give a metal moments that are too large, or that the real one lacks, and can choose the wrong order."], "caution": "Some of these results are doubtful; see the notes after them.", "values": {"formation_energy_eV_per_atom": -0.247, "energy_above_hull_meV_per_atom": 45, "cohesive_energy_eV_per_atom": 5.44, "band_gap_eV": 0.0, "states_at_fermi_level_per_eV_per_atom": 0.45, "unenhanced_sommerfeld_coefficient_mJ_per_K2_per_mol_of_atoms": 1.06, "density_g_per_cm3": 15.39, "volume_Å3_per_atom": 13.62, "magnetic_order": "ferromagnetic", "kind_of_order_is_decided_in_this_method": true, "net_moment_μB_per_formula_unit": 6.05, "formation_energy_with_spin_orbit_eV_per_atom": -0.235, "band_gap_with_spin_orbit_eV": 0.0, "states_at_fermi_level_with_spin_orbit_per_eV_per_atom": 0.47, "dimensions_of_bonding": 3, "is_polar": true, "nearest_neighbours_Å": {"Fe–Pt": 2.61, "Co–Pt": 2.64}, "neighbours": {"Fe": "8 Pt (2 at 2.61, 4 at 2.65 and 2 at 2.76 Å), 2 Co at 2.67 Å and 2 Fe at 2.72 Å [anticuboctahedron]", "Co": "8 Pt (4 at 2.64, 2 at 2.65 and 2 at 2.72 Å), 2 Fe at 2.67 Å and 2 Co at 2.72 Å [anticuboctahedron]", "Pt1": "4 Fe (2 at 2.61 and 2 at 2.76 Å), 4 Co at 2.64 Å and 4 Pt (2 at 2.72 and 2 at 2.75 Å) [anticuboctahedron]", "Pt2": "4 Co (2 at 2.65 and 2 at 2.72 Å), 4 Fe at 2.65 Å and 4 Pt (2 at 2.72 and 2 at 2.75 Å) [anticuboctahedron]"}, "lowest_mixture_of_other_formulas": [{"formula": "Fe2CoPt5", "space_group": "Pbam", "share_of_atoms": 0.444, "formation_energy_eV_per_atom": -0.296, "structure_is_from": "Alexandria"}, {"formula": "Fe5CoPt6", "space_group": "Immm", "share_of_atoms": 0.333, "formation_energy_eV_per_atom": -0.324, "structure_is_from": "Alexandria"}, {"formula": "Co3Pt", "space_group": "P6_3/mmc", "share_of_atoms": 0.222, "formation_energy_eV_per_atom": -0.117, "structure_is_from": "the Materials Project"}], "energy_above_that_mixture_meV_per_atom": 18}, "structure": {"cell": {"a": 2.722, "b": 4.33, "c": 4.621}, "sites": [["Fe", "1a", 0, 0, 0], ["Co", "1b", 0, 0.5, 0.339], ["Pt", "1c", 0.5, 0, 0.4814], ["Pt", "1d", 0.5, 0.5, 0.8475]], "relaxed_in": "r²SCAN", "before_relaxation": {"source": "a calculated one from the Alexandria database", "space_group": "Pmm2", "cell": {"a": 2.728, "b": 4.344, "c": 4.651}, "sites": [["Fe", "1a", 0, 0, 0], ["Co", "1b", 0, 0.5, 0.3325], ["Pt", "1c", 0.5, 0, 0.4807], ["Pt", "1d", 0.5, 0.5, 0.8425]]}}, "notes_on_the_results": {"notes": ["The crystal lies 45 meV per atom above another structure of this formula, one from OQMD in space group P4/mmm. That structure has a formation energy of −0.293 eV per atom and 13.6 Å³ per atom, and is listed with 4 atoms in its primitive cell. On its own mesh of k-points, that structure's gap is zero in r²SCAN."]}, "run_times": {"relaxation_and_ground_state": ["The learned potential PET-OMat, first guess at the structure, which DFT may not use (4 atoms): 9 s on 4 vCPUs (AMD EPYC).", "Our DFT code, r²SCAN single point, 15 runs: from 12 s (4 atoms, 168 k-points, spin-polarised) to 73 s (8 atoms, 420 k-points, spin-polarised, light settings) on 4 vCPUs (Intel Xeon), summing to 7.5 min.", "Our DFT code, r²SCAN single point, 5 runs (8 atoms, spin-polarised): from 7 s to 23 s (both of those: 396 k-points, light settings) on 16 vCPUs, summing to 80 s.", "Our DFT code, r²SCAN relaxation, 4 runs (spin-polarised): from 11 s (4 atoms, 672 k-points, 5 steps) to 99 s (4 atoms, 3,740 k-points, 6 steps) on 16 vCPUs, summing to 2.6 min.", "Our DFT code, r²SCAN single point with band energies (4 atoms, 3,740 k-points, bands at 624 k-points, spin-polarised): 55 s on 16 vCPUs (Intel Xeon).", "Our DFT code, r²SCAN single point with density of states (4 atoms, 2,662 k-points, spin-polarised): 28 s on 16 vCPUs (Intel Xeon).", "Our DFT code, r²SCAN+SOC single point with density of states (4 atoms, 2,662 k-points): 1.9 min on 16 vCPUs (Intel Xeon).", "Together these used 2.4 vCPU-hours."]}}